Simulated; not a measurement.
{"formula": "GaOCl", "space_group": "Pmmn", "property": "orbital make-up of the electronic states", "method": {"name": "r²SCAN+rVV10, with Löwdin's projections of the states", "program": "our DFT code", "known_error": "In our tests on 61 crystals, our DFT code and VASP agreed within 0.05 eV on a centre and 1 point on a share nine times in ten, but another choice of orbitals often changes a share by 10 to 60% of itself, and typically moves a centre by 0.1 eV, or by 0.3 for an early metal's d and 0.7 for a metal's p."}, "notes": ["Our DFT code projects the states on free atoms' orbitals, made orthogonal by Löwdin's method, and our own script averages over energy, so counts and shares are approximate.", "A shell's centre is the mean energy of the middle 80% of its filled states, over all its element's atoms, and its marks are the means around their 10% and 90% points. Its count includes its share of the bonds, so a formally empty shell has one too.", "What a shell has below the lowest energy that is counted, as in the 2s bands of N, O and F, is left out, so its count can be short.", "Energies are from the valence-band top, and states are counted down to −12 eV, or −17 for Ga 4s. A shell may have gaps between its marks, so its centre is a mean and needn't be a level. Weight in a distant band can pull a mark far out, and the centre too.", "The shares of the highest filled and the lowest empty state are means over any states that are degenerate with them. Those within 0.3 eV can differ, since a flatter band nearby can outweigh that state.", "The rest of the states lies in shells that aren't named, such as most elements' outer s, or in no orbital, as between the atoms.", "The remaining notes are on the crystal's structure and ground state.", "The gap in r²SCAN+rVV10 is typically 20 to 30% too narrow, by our tests."], "values": {"filled_shells": {"Ga 4s": {"electrons_per_atom": 0.6, "centre_eV": -5.49, "lower_mark_eV": -10.3, "upper_mark_eV": -3.3}, "Ga 4p": {"electrons_per_atom": 0.8, "centre_eV": -2.98, "lower_mark_eV": -4.7, "upper_mark_eV": -1.2}, "O 2p": {"electrons_per_atom": 4.9, "centre_eV": -2.25, "lower_mark_eV": -5.5, "upper_mark_eV": -0.3}, "Cl 3p": {"electrons_per_atom": 5.3, "centre_eV": -1.35, "lower_mark_eV": -3.8, "upper_mark_eV": -0.2}}, "shares_within_0.3_eV_of_the_valence_band_top_percent": {"Cl 3p": 60, "O 2p": 38, "Ga 4p": 1, "the rest": 2}, "shares_within_0.3_eV_of_the_conduction_band_bottom_percent": {"Ga 4s": 57, "Cl 3p": 16, "Ga 4p": 2, "O 2p": 2, "the rest": 22}, "shares_of_the_highest_filled_state_percent": {"Cl 3p": 99, "O 2p": 1, "the rest": 1}, "shares_of_the_lowest_empty_state_percent": {"Ga 4s": 61, "Cl 3p": 15, "O 2p": 1, "the rest": 23}}, "structure": {"origin_choice": 2, "cell": {"a": 3.245, "b": 3.725, "c": 7.871}, "sites": [["Ga", "2a", 0.25, 0.25, 0.1141], ["O", "2b", 0.25, 0.75, 0.0497], ["Cl", "2b", 0.25, 0.75, 0.6722]], "relaxed_in": "r²SCAN+rVV10", "starting_structure": "a calculated one from the Alexandria database"}, "ground_state": {"method": "r²SCAN+rVV10", "program": "our DFT code", "energy_above_hull_meV_per_atom": 4, "magnetic_order": "none"}, "run_times": {"this_property": ["Our DFT code, r²SCAN+rVV10 single point with density of states (6 atoms, 224 k-points, 1,785-point k-mesh for the density of states): 12 s on 16 vCPUs (Intel Xeon)."]}}